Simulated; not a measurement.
{"formula": "BiTa7O19", "space_group": "P6_322", "property": "elastic stiffness", "method": {"name": "r²SCAN, from the stresses under strains of about 1% with the atoms relaxed, at 0 K", "program": "dft", "known_error": "In our tests of r²SCAN on semiconductors and insulators without moments, the bulk modulus was typically 6% from the measured one (167 crystals), and the shear modulus 4%, mostly too high (57)."}, "notes": ["The constants are the independent ones, in Voigt's notation, with x along a and y in the plane of a and b.", "The values leave out spin–orbit coupling.", "The remaining notes are on the crystal's structure and ground state.", "With spin–orbit coupling a gap in r²SCAN is usually too narrow, so it needn't be nearer the real one than the gap without."], "caution": "The crystal's structure or ground state is in some doubt; see the notes after the results.", "values": {"bulk_modulus_GPa": null, "shear_modulus_GPa": null, "young_modulus_GPa": null, "poisson_ratio": null, "elastically_stable": false, "elastic_constants_GPa": {"C11": 246, "C12": 277, "C13": 103, "C33": 394, "C44": 74.7}, "density_g_per_cm3": 8.72}, "structure": {"cell": {"a": 6.237, "c": 20.11}, "sites": [["Bi", "2c", "1/3", "2/3", 0.25], ["Ta", "2d", "1/3", "2/3", 0.75], ["Ta", "12i", 0.0026, 0.3597, 0.9059], ["O", "4f", "1/3", "2/3", 0.1125], ["O", "4f", "1/3", "2/3", 0.5907], ["O", "6g", 0.3968, 0, 0], ["O", "12i", 0.0024, 0.2459, 0.4036], ["O", "12i", 0.0478, 0.4302, 0.8065]], "relaxed_in": "r²SCAN", "starting_structure": "a calculated one from the Materials Project"}, "ground_state": {"method": "r²SCAN", "program": "dft", "energy_above_hull_meV_per_atom": 9, "magnetic_order": "none"}, "notes_on_the_results": {"notes": ["The crystal is mechanically unstable, and has no moduli: the strain ε₆ lowers its energy.", "The remaining notes are on the crystal's structure and ground state.", "The crystal lies 9 meV per atom above another structure of this formula, a measured one (COD 1561859) in space group P-6c2.", "The ground state's band edges weren't searched for again with spin–orbit coupling, so its gap with that may be too wide.", "Without spin–orbit coupling, a wide gap in r²SCAN of an oxide of Bi is typically within about 10% of the measured edge of absorption."]}, "run_times": {"this_property": ["r²SCAN relaxation in a fixed cell for the elastic constants, 5 runs (54 atoms, 50 k-points): from 41 s (3 steps) to 2.5 min (8 steps) on 16 vCPUs (AMD EPYC), summing to 7.5 min."]}}